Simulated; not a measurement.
{"molecule": "CrOCl2", "what": "How dichlorooxochromium ionises, takes up an electron and breaks into ions, in the gas", "formula": "Cl2CrO", "about": "Each species is calculated as one molecule in vacuum, in its lowest form found. Molecules are chosen to fill series, and some have never been made.", "series": ["The ions of MOCl2, in the gas", "The ions of Cr(O)X2, in the gas", "The ions of CrOₙCl2, in the gas", "The ions of CrOClₙ, in the gas", "Ions by the loss of O from MOCl2, in the gas", "Ions by the loss of O from Cr(O)X2, in the gas", "Ions by the loss of O from CrOClₙ, in the gas", "Ions by the loss of Cl from MOCl2, in the gas", "Ions by the loss of X from Cr(O)X2, in the gas", "Ions by the loss of Cl from CrOₙCl2, in the gas", "Ions by the loss of Cl from CrOClₙ, in the gas"], "method": {"program": "PySCF 2.15.1, with density fitting. Our own code converges most of its orbitals, by direct minimisation, moves the atoms, and does some of its sums in a faster order.", "structures": "Relaxed in ωB97X-D3(BJ) and def2-TZVP (def2-SVP on C and H past 12 atoms), with core potentials beyond Kr, and with diffuse s and p functions for an anion. Differences of its forces gave the harmonic vibrations. Hirshfeld's charges and spins rest on spherical, spin-restricted Hartree–Fock atoms in their ground configurations, with fractional fillings.", "search": "A neutral's shapes, conformers and spins were searched with the learned potential OrbMol-v2, and then with DFT. Each ion was relaxed in its likely spins, first in def2-SVP, from the neutral's structure, from forms that the potential proposed and, with up to 8 atoms, from stretched and bent ones. It's the lowest form that any start reached, even if its bonds changed. Other isomers weren't searched for, and may lie lower.", "energies": "Differences of single points on those structures, with all electrons and scalar relativity (X2C), in x2c-TZVPPall with diffuse s, p and d functions (on H, x2c-TZVPall with a diffuse s). Each electronic state is the lowest found in ωB97X-D3(BJ), and the other methods start from it. Open shells are unrestricted, and so is a singlet where that was found to lower it. The main method is ωB97M-V, whose VV10 term is added after convergence, and B2GP-PLYP is a double hybrid. Each species has the spin that is lowest in ωB97M-V, unless all three other functionals put another lower. PBE0, and r²SCAN more so, tend to spread a hole or an extra electron too widely, which makes such ions too stable. An anion counts only if it holds its electron, in ωB97M-V and at its own structure, since the energy of one that doesn't depends on the basis.", "CCSD(T)": "On BHandHLYP's determinant of the same state, in x2c-QZVPPall with diffuse s to f functions (on H, x2c-TZVPPall with diffuse s and p). The empty orbitals are cut to the natural ones with fillings over about 10⁻⁴, and MP2 adds the rest. The valence is correlated, with the outer core of groups 1 to 12 and the filled d shell of groups 13 and 14. It isn't extrapolated to a complete basis.", "shared_terms": "Every method's value includes the same spin–orbit shift, from two-component X2C with Boettger's screening, in a split-valence basis, with 30% exact and 70% non-collinear Slater exchange, whose spin part is scaled where a transition metal's spin would otherwise change. In tests that scaling itself lowered a state by up to 0.14 eV (2% of an ionisation energy), and which states had it isn't recorded. The shift can also miss much of a degenerate level's lowering, which matters most in small radicals of heavy metals. Adiabatic values and thresholds are for 0 K, with the same unscaled zero-point energies. Vertical ones have none. An affinity is positive where the anion lies below the neutral.", "neutrals_whose_search_was_refined_in_PBE0-D3(BJ)_in_dft": ["CrOCl2", "CrCl2"]}, "checks_against_measurements": ["On 24 measured vertical ionisation energies of transition metals' compounds (d⁰ and d¹⁰ halides and oxides, metallocenes and two carbonyls), ωB97M-V is off by a mean of 0.22 eV (2.3%), which passes the limit of 5% that was set beforehand, as do its trends. It had no case like this one, so this counts as unchecked.", "On 23 measured adiabatic ionisation energies of transition metals' compounds (small oxides, carbonyls, Cp compounds and three monofluorides), ωB97M-V is off by a mean of 0.22 eV (2.9%), which passes the limit of 5% that was set beforehand, as do its trends. It had no case like this one, so this counts as unchecked.", "On 36 measured adiabatic electron affinities of transition metals' compounds (mostly oxides and carbonyls, with only two halides), ωB97M-V is off by a mean of 0.20 eV (9.8%), which passes the limit of 12% that was set beforehand, as do its trends. It had no case like this one, so this counts as unchecked.", "On 14 measured vertical detachment energies (two thirds of them of metal halides' closed-shell anions), ωB97M-V is off by a mean of 0.13 eV (2.7%), but that is too few to judge. It gave no value for 1 more. Its mean signed error is -2.0%, and its largest is 0.22 eV. Its differences between related molecules are 17% off, and 5 of the 5 that are clearly not zero have the right sign. The other methods' mean errors are PBE0-D3(BJ) 11.1% on 14, r²SCAN-D4 15.0% on 14, B2GP-PLYP-D3(BJ) 5.4% on 14, CCSD(T) 1.2% on 14.", "On 16 measured thresholds of dissociative ionisation (of halomethanes, three hydrides and three carbonyls), ωB97M-V is off by a mean of 0.25 eV (2.1%), which passes the limit of 3% that was set beforehand, as do its trends. It had no case like this one, so this counts as unchecked.", "Vertical affinities and the other thresholds have no check of their own."], "check_of_the_search": "120 of these molecules, of up to 25 atoms, were drawn at random and calculated again from other starts, with twice the search. Of 63 main-group ones, 59 kept their ionisation energies and adiabatic affinity within 0.05 eV (about 0.5% of an ionisation energy), and in 1 a value changed by over 0.2 eV or only one search found the ion. Of 57 with a transition metal, 54 kept their ionisation energies and adiabatic affinity within 0.05 eV (about 0.5% of an ionisation energy), and in none a value changed by over 0.2 eV or only one search found the ion.", "check_in_a_second_code": "Psi4 1.11 repeated ωB97M-V's single points for 56 small molecules drawn at random, from its own first guess and with no search for the electronic state. Of 99 adiabatic ionisation energies and affinities, 88 agree within 0.02 eV (about 0.2% of an ionisation energy, or 1% of an affinity), and 9 differ by over 0.1 eV. In 8 of those Psi4's total energies are the higher, as they would be if it stopped in a higher state. The median difference is 0.3 meV. ", "doubts": ["Some of these results are doubtful; see the notes after them."], "ionisation": {"vertical_ionisation_energy": {"eV": {"ωB97M-V": 10.96, "PBE0-D3(BJ)": 10.72, "r²SCAN-D4": 10.19, "B2GP-PLYP-D3(BJ)": 11.36, "CCSD(T)": 10.79}, "agreement": "They agree on its sign, and span 1.17 eV (11% of ωB97M-V's).", "of_which_eV": {"spin–orbit": 0.0}}, "adiabatic_ionisation_energy": {"eV": {"ωB97M-V": 10.71, "PBE0-D3(BJ)": 10.55, "r²SCAN-D4": 10.04, "B2GP-PLYP-D3(BJ)": 10.78, "CCSD(T)": 10.39}, "agreement": "They agree on its sign, and span 0.74 eV (7% of ωB97M-V's).", "of_which_eV": {"zero-point": 0.02, "spin–orbit": 0.0}}, "the_ion's_relaxation_from_the_neutral's_structure_in_ωB97M-V_eV": -0.27, "the_orbital_that_is_emptied_in_ωB97M-V": {"percent_on": {"Cl 3p": 58, "Cr 3d": 39}, "rms_radius_Å": 1.8, "without_that_electron_it_is_a": "doublet"}}, "attachment": {"vertical_electron_affinity": {"eV": {"ωB97M-V": 2.58, "PBE0-D3(BJ)": 2.47, "r²SCAN-D4": 2.15, "B2GP-PLYP-D3(BJ)": 2.38, "CCSD(T)": 2.27}, "agreement": "They agree on its sign, and span 0.43 eV (17% of ωB97M-V's).", "of_which_eV": {"spin–orbit": 0.0}}, "adiabatic_electron_affinity": {"eV": {"ωB97M-V": 3.06, "PBE0-D3(BJ)": 2.91, "r²SCAN-D4": 2.6, "B2GP-PLYP-D3(BJ)": 2.88, "CCSD(T)": 2.77}, "agreement": "They agree on its sign, and span 0.46 eV (15% of ωB97M-V's).", "of_which_eV": {"zero-point": 0.03, "spin–orbit": 0.0}}, "anion's_vertical_detachment_energy": {"eV": {"ωB97M-V": 3.49, "PBE0-D3(BJ)": 3.31, "r²SCAN-D4": 2.92, "B2GP-PLYP-D3(BJ)": 4.09, "CCSD(T)": 3.27}, "agreement": "They agree on its sign, and span 1.17 eV (34% of ωB97M-V's).", "of_which_eV": {"spin–orbit": 0.0}}, "the_ion's_relaxation_from_the_neutral's_structure_in_ωB97M-V_eV": -0.45, "the_extra_electron's_orbital_in_the_relaxed_anion_in_ωB97M-V": {"percent_on": {"Cr 3d": 47, "O 2p": 42, "Cl 3p": 4, "beyond the free atoms' filled and partly filled shells": 6}, "rms_radius_Å": 1.3, "without_that_electron_it_is_a": "triplet"}}, "breaking": {"a_threshold_is": "The least energy that an electron has to bring, for two parts at rest in their lowest forms. An ion can appear later than that, since no barrier or rate of breaking is calculated, and attachment happens only at the molecule's resonances, which aren't calculated either. A negative threshold means that the step gives out energy. To break a bond into neutrals or an ion pair, an electron usually has to excite the molecule first, which can take several eV more than the energy given. Only the breaks that are listed were calculated, and another, such as one within a ligand or the loss of H2 or HX, may need less.", "breaks": [{"parts": [{"species": "CrCl2", "name": "chromium dichloride", "spins": {"CrCl2": "quintet", "CrCl2⁺": "quartet", "CrCl2⁻": "sextet"}, "in_ωB97M-V_eV": {"adiabatic ionisation energy": 9.81, "adiabatic electron affinity": 2.53}}, {"species": "O", "name": "oxygen atom", "spins": {"O": "triplet", "O⁺": "quartet", "O⁻": "doublet"}, "in_ωB97M-V_eV": {"adiabatic ionisation energy": 13.79, "adiabatic electron affinity": 1.47}}], "thresholds": [{"bond dissociation energy at 0 K": "CrOCl2 → CrCl2 + O", "eV": {"ωB97M-V": 4.38, "PBE0-D3(BJ)": 4.45, "r²SCAN-D4": 5.25, "B2GP-PLYP-D3(BJ)": 4.8, "CCSD(T)": 5.01}, "agreement": "They agree on its sign, and span 0.87 eV (20% of ωB97M-V's).", "of_which_eV": {"zero-point": -0.1, "spin–orbit": 0.0}}, {"dissociative ionisation": "e⁻ + CrOCl2 → CrCl2⁺ + O + 2 e⁻", "eV": {"ωB97M-V": 14.19, "PBE0-D3(BJ)": 14.12, "r²SCAN-D4": 14.58, "B2GP-PLYP-D3(BJ)": 14.45, "CCSD(T)": 14.66}, "agreement": "They agree on its sign, and span 0.54 eV (4% of ωB97M-V's).", "of_which_eV": {"zero-point": -0.09, "spin–orbit": 0.0}, "dissociation_energy_of_CrOCl2⁺_into_these_in_ωB97M-V_eV": 3.48}, {"dissociative ionisation": "e⁻ + CrOCl2 → CrCl2 + O⁺ + 2 e⁻", "eV": {"ωB97M-V": 18.16, "PBE0-D3(BJ)": 18.28, "r²SCAN-D4": 18.94, "B2GP-PLYP-D3(BJ)": 18.44, "CCSD(T)": 18.51}, "agreement": "They agree on its sign, and span 0.78 eV (4% of ωB97M-V's).", "of_which_eV": {"zero-point": -0.1, "spin–orbit": 0.0}, "dissociation_energy_of_CrOCl2⁺_into_these_in_ωB97M-V_eV": 7.45}, {"dissociative attachment": "e⁻ + CrOCl2 → CrCl2⁻ + O", "eV": {"ωB97M-V": 1.84, "PBE0-D3(BJ)": 1.87, "r²SCAN-D4": 2.7, "B2GP-PLYP-D3(BJ)": 2.2, "CCSD(T)": 2.51}, "agreement": "They agree on its sign, and span 0.86 eV (47% of ωB97M-V's).", "of_which_eV": {"zero-point": -0.11, "spin–orbit": 0.0}, "dissociation_energy_of_CrOCl2⁻_into_these_in_ωB97M-V_eV": 4.9}, {"dissociative attachment": "e⁻ + CrOCl2 → CrCl2 + O⁻", "eV": {"ωB97M-V": 2.91, "PBE0-D3(BJ)": 3.09, "r²SCAN-D4": 3.76, "B2GP-PLYP-D3(BJ)": 3.42, "CCSD(T)": 3.62}, "agreement": "They agree on its sign, and span 0.85 eV (29% of ωB97M-V's).", "of_which_eV": {"zero-point": -0.1, "spin–orbit": 0.0}, "dissociation_energy_of_CrOCl2⁻_into_these_in_ωB97M-V_eV": 5.97}, {"ion pair": "e⁻ + CrOCl2 → CrCl2⁺ + O⁻ + e⁻", "eV": {"ωB97M-V": 12.72, "PBE0-D3(BJ)": 12.75, "r²SCAN-D4": 13.09, "B2GP-PLYP-D3(BJ)": 13.07, "CCSD(T)": 13.26}, "agreement": "They agree on its sign, and span 0.54 eV (4% of ωB97M-V's).", "of_which_eV": {"zero-point": -0.09, "spin–orbit": 0.0}}]}, {"parts": [{"species": "CrOCl", "name": "chlorooxochromium", "spins": {"CrOCl": "quartet", "CrOCl⁺": "triplet", "CrOCl⁻": "quintet"}, "in_ωB97M-V_eV": {"adiabatic ionisation energy": 9.29, "adiabatic electron affinity": 1.95}}, {"species": "Cl", "name": "chlorine atom", "spins": {"Cl": "doublet", "Cl⁺": "triplet", "Cl⁻": "singlet"}, "in_ωB97M-V_eV": {"adiabatic ionisation energy": 12.99, "adiabatic electron affinity": 3.59}}], "thresholds": [{"bond dissociation energy at 0 K": "CrOCl2 → CrOCl + Cl", "eV": {"ωB97M-V": 3.54, "PBE0-D3(BJ)": 3.58, "r²SCAN-D4": 3.85, "B2GP-PLYP-D3(BJ)": 4.0, "CCSD(T)": 3.74}, "agreement": "They agree on its sign, and span 0.46 eV (13% of ωB97M-V's).", "of_which_eV": {"zero-point": -0.06, "spin–orbit": -0.04}}, {"dissociative ionisation": "e⁻ + CrOCl2 → CrOCl⁺ + Cl + 2 e⁻", "eV": {"ωB97M-V": 12.83, "PBE0-D3(BJ)": 12.86, "r²SCAN-D4": 13.01, "B2GP-PLYP-D3(BJ)": 13.14, "CCSD(T)": 12.9}, "agreement": "They agree on its sign, and span 0.31 eV (2% of ωB97M-V's).", "of_which_eV": {"zero-point": -0.04, "spin–orbit": -0.04}, "dissociation_energy_of_CrOCl2⁺_into_these_in_ωB97M-V_eV": 2.12}, {"dissociative ionisation": "e⁻ + CrOCl2 → CrOCl + Cl⁺ + 2 e⁻", "eV": {"ωB97M-V": 16.53, "PBE0-D3(BJ)": 16.55, "r²SCAN-D4": 16.88, "B2GP-PLYP-D3(BJ)": 16.88, "CCSD(T)": 16.64}, "agreement": "They agree on its sign, and span 0.35 eV (2% of ωB97M-V's).", "of_which_eV": {"zero-point": -0.06, "spin–orbit": -0.01}, "dissociation_energy_of_CrOCl2⁺_into_these_in_ωB97M-V_eV": 5.82}, {"dissociative attachment": "e⁻ + CrOCl2 → CrOCl⁻ + Cl", "eV": {"ωB97M-V": 1.6, "PBE0-D3(BJ)": 1.66, "r²SCAN-D4": 2.02, "B2GP-PLYP-D3(BJ)": 1.81, "CCSD(T)": 1.94}, "agreement": "They agree on its sign, and span 0.42 eV (26% of ωB97M-V's).", "of_which_eV": {"zero-point": -0.08, "spin–orbit": -0.04}, "dissociation_energy_of_CrOCl2⁻_into_these_in_ωB97M-V_eV": 4.66}, {"dissociative attachment": "e⁻ + CrOCl2 → CrOCl + Cl⁻", "eV": {"ωB97M-V": -0.04, "PBE0-D3(BJ)": 0.06, "r²SCAN-D4": 0.28, "B2GP-PLYP-D3(BJ)": 0.49, "CCSD(T)": 0.22}, "agreement": "They leave its sign open, as one is within 0.05 eV of zero, and span 0.53 eV.", "of_which_eV": {"zero-point": -0.06, "spin–orbit": 0.0}, "dissociation_energy_of_CrOCl2⁻_into_these_in_ωB97M-V_eV": 3.02}, {"ion pair": "e⁻ + CrOCl2 → CrOCl⁺ + Cl⁻ + e⁻", "eV": {"ωB97M-V": 9.25, "PBE0-D3(BJ)": 9.34, "r²SCAN-D4": 9.44, "B2GP-PLYP-D3(BJ)": 9.63, "CCSD(T)": 9.37}, "agreement": "They agree on its sign, and span 0.38 eV (4% of ωB97M-V's).", "of_which_eV": {"zero-point": -0.04, "spin–orbit": 0.0}}]}], "notes": ["In ωB97M-V the lowest dissociative ionisation here is e⁻ + CrOCl2 → CrOCl⁺ + Cl + 2 e⁻, at 12.83 eV. It's the lowest in the other methods too.", "In ωB97M-V the lowest dissociative attachment here is e⁻ + CrOCl2 → CrOCl + Cl⁻, at -0.04 eV. It's the lowest in the other methods too."]}, "structures": [{"species": "CrOCl2", "spin": "triplet", "⟨S²⟩_in_ωB97M-V": 2.07, "spins_relaxed": ["singlet", "triplet"], "in_ωB97X-D3(BJ)": {"parts": [{"part": "Cr", "count": 1, "Hirshfeld_charge_e": 0.68, "Hirshfeld_spin": 2.13}, {"part": "O", "count": 1, "distances_Å": {"Cr–O": 1.52}, "Hirshfeld_charge_e": -0.25, "Hirshfeld_spin": -0.24}, {"part": "Cl", "count": 2, "distances_Å": {"Cr–Cl": 2.138}, "Hirshfeld_charge_e": -0.22, "Hirshfeld_spin": 0.06}], "angles_degrees": {"Cl–Cr–Cl": [120], "Cl–Cr–O": [120]}, "zero_point_energy_eV": 0.158, "harmonic_wavenumbers_cm⁻¹": "118 138 220 415 512 1150", "atoms_Å": "Cr 0.000 0.000 0.000; O 0.270 0.857 -1.226; Cl 1.534 -0.306 1.458; Cl -1.917 -0.906 0.274"}}, {"species": "CrOCl2⁺", "spin": "doublet", "⟨S²⟩_in_ωB97M-V": 0.8, "spins_relaxed": ["doublet", "quartet"], "starts_relaxed": {"by the learned potential": 40, "by DFT": 16}, "in_ωB97X-D3(BJ)": {"parts": [{"part": "Cr", "count": 1, "Hirshfeld_charge_e": 0.91, "Hirshfeld_spin": 1.19}, {"part": "O", "count": 1, "distances_Å": {"Cr–O": 1.496}, "Hirshfeld_charge_e": -0.09, "Hirshfeld_spin": -0.18}, {"part": "Cl", "count": 2, "distances_Å": {"Cr–Cl": 2.036}, "Hirshfeld_charge_e": 0.09, "Hirshfeld_spin": -0.01}], "angles_degrees": {"Cl–Cr–Cl": [113], "Cl–Cr–O": [113]}, "zero_point_energy_eV": 0.179, "harmonic_wavenumbers_cm⁻¹": "114 190 278 503 596 1206", "atoms_Å": "Cr 0.000 0.000 0.000; O 0.380 0.577 -1.327; Cl 1.598 -0.730 1.029; Cl -1.545 -1.319 -0.126"}}, {"species": "CrOCl2⁻", "spin": "quartet", "⟨S²⟩_in_ωB97M-V": 3.82, "spins_relaxed": ["doublet", "quartet"], "starts_relaxed": {"by the learned potential": 40, "by DFT": 16}, "in_ωB97X-D3(BJ)": {"parts": [{"part": "Cr", "count": 1, "Hirshfeld_charge_e": 0.39, "Hirshfeld_spin": 2.96}, {"part": "O", "count": 1, "distances_Å": {"Cr–O": 1.605}, "Hirshfeld_charge_e": -0.52, "Hirshfeld_spin": -0.08}, {"part": "Cl", "count": 2, "distances_Å": {"Cr–Cl": 2.274}, "Hirshfeld_charge_e": -0.43, "Hirshfeld_spin": 0.06}], "angles_degrees": {"Cl–Cr–Cl": [121], "Cl–Cr–O": [120]}, "zero_point_energy_eV": 0.132, "harmonic_wavenumbers_cm⁻¹": "102 103 194 316 408 1000", "atoms_Å": "Cr 0.000 0.000 0.000; O 0.397 0.822 -1.320; Cl 1.618 -0.590 1.484; Cl -2.173 -0.561 0.368"}}], "notes_on_the_results": {"doubts": ["ωB97M-V is 0.71 eV from CCSD(T) for e⁻ + CrOCl2 → CrCl2 + O⁻ (and over 0.35 eV for 5 more thresholds), so the main value is unsure.", "CCSD(T) is unsure, since its triples move it by 1.43 eV for e⁻ + CrOCl2 → CrCl2 + O⁺ + 2 e⁻ (and over 0.6 eV for the adiabatic ionisation energy and 7 more thresholds).", "In the reference determinant of B2GP-PLYP-D3(BJ), CrOCl2 is a mixture of spins (⟨S²⟩ is 2.37, against 2.00 for a pure triplet), which makes B2GP-PLYP-D3(BJ) less sure.", "In the reference determinant of CCSD(T), CrOCl2⁺ is a mixture of spins (⟨S²⟩ is 1.06, against 0.75 for a pure doublet), which makes CCSD(T) and B2GP-PLYP-D3(BJ) less sure.", "In the reference determinant of B2GP-PLYP-D3(BJ), CrOCl is a mixture of spins (⟨S²⟩ is 4.22, against 3.75 for a pure quartet), which makes B2GP-PLYP-D3(BJ) less sure.", "The methods disagree on the spin of CrOCl⁺: the singlet is lower in B2GP-PLYP-D3(BJ), by up to 0.48 eV. The relaxed CrOCl⁺ is taken as the triplet in every method.", "In the reference determinant of CCSD(T), CrOCl⁺ is a mixture of spins (⟨S²⟩ is 2.25, against 2.00 for a pure triplet), which makes CCSD(T) and B2GP-PLYP-D3(BJ) less sure.", "In ωB97M-V, CrOCl2⁺ at the neutral's structure is a mixture of spins (⟨S²⟩ is 1.06, against 0.75 for a pure doublet), and no energy is corrected for that.", "In ωB97M-V, CrOCl2 at the anion's structure is a mixture of spins (⟨S²⟩ is 2.19, against 2.00 for a pure triplet), and no energy is corrected for that."]}, "run_times": ["ωB97X-D3(BJ) relaxations of a neutral species, with its vibrations, and its single points in four functionals and with spin–orbit coupling, and its ions at that structure, its Hartree–Fock orbitals and its dipole in small fields, in PySCF, 5 runs (1 to 4 atoms): 20 to 692 s each on 4 vCPUs (AMD EPYC).", "CCSD(T) in a quadruple-zeta basis, in PySCF, 6 runs (4 atoms): 463 to 723 s each on 16 vCPUs (AMD EPYC).", "search over the ions' shapes, conformers and spins, with the learned potential OrbMol-v2, 3 runs (3 to 4 atoms): 23 to 29 s each on 4 vCPUs (AMD EPYC).", "ωB97X-D3(BJ) relaxations of a cation, with its vibrations, and its single points in four functionals and with spin–orbit coupling, in PySCF, 5 runs (1 to 4 atoms): 7 to 1,004 s each on 4 vCPUs (AMD EPYC).", "ωB97X-D3(BJ) relaxations of an anion, with its vibrations, and its single points in four functionals and with spin–orbit coupling, in PySCF, 5 runs (1 to 4 atoms): 10 to 1,439 s each on 4 vCPUs (AMD EPYC).", "CCSD(T) in a quadruple-zeta basis, in PySCF, 12 runs (3 atoms): 188 to 411 s each on 8 vCPUs (AMD EPYC).", "CCSD(T) in a quadruple-zeta basis, in PySCF, 6 runs (1 atoms): 5 to 10 s each on 4 vCPUs (AMD EPYC).", "search over shapes, conformers and spins, with the learned potential OrbMol-v2 (3 atoms): 12 s on 4 vCPUs (AMD EPYC)."]}